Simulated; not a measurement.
{"formula": "MnGeF6", "space_group": "P2_1/c", "property": "band gap and magnetic moments under pressure", "method": {"name": "r²SCAN+U (U = 1.7 eV on Mn), from cells of slightly less and more volume with the shape and atoms relaxed, at 0 K", "program": "dft", "known_error": "In our tests of r²SCAN on nine mostly stiff crystals without moments, the gap's dE/d ln V was on average 1.0 eV from the measured one and its dE/dP 7 meV per GPa, though a soft crystal's error per GPa can be many times that, and those tests say nothing of a magnet's slopes."}, "notes": ["The remaining notes are on the crystal's structure and ground state.", "In our tests on five chlorides and bromides, the gap in r²SCAN with a U was up to 1.5 eV too narrow. We have tested no fluoride, whose gap may be several eV too narrow.", "r²SCAN+U can choose the wrong magnetic order, or give one to a crystal that really has none."], "caution": "Some of these results are doubtful; see the notes after them.", "structure": {"cell": {"a": 5.173, "b": 5.417, "c": 9.096, "beta": 124.39}, "sites": [["Mn", "2a", 0, 0, 0], ["Ge", "2d", 0.5, 0, 0.5], ["F", "4e", 0.163, 0.1773, 0.4468], ["F", "4e", 0.2771, 0.7197, 0.4477], ["F", "4e", 0.3791, 0.0229, 0.2718]], "relaxed_in": "r²SCAN+U (U = 1.7 eV on Mn)", "starting_structure": "a calculated one from the Alexandria database"}, "values": {"gap_slope_with_pressure_meV_per_GPa": 5.6, "gap_slope_with_log_volume_eV": -0.13, "least_direct_gap_slope_with_log_volume_eV": -0.14, "log_moment_slope_with_log_volume": -0.01, "hydrostatic_bulk_modulus_GPa": 23.9}, "ground_state": {"method": "r²SCAN+U", "program": "dft", "energy_above_hull_meV_per_atom": 0, "band_gap_eV": 4.03, "magnetic_order": "antiferromagnetic"}, "notes_on_the_results": {"notes": ["With 2% less and more volume (steps of 0.02 in ln V), and the shape and atoms relaxed, in the same magnetic order, the pressure changes by +0.54 and −0.42 GPa, which is a bulk modulus of 23.9 GPa. Each 1% of volume changes a by 0.53%, b by 0.16% and c by 0.42%, and the angles too.", "The r²SCAN+U gap changes by +1 meV when squeezed and by −5 meV when stretched, so dE/d ln V is −0.13 eV and dE/dP is 5.6 meV per GPa. The two sides differ, so that slope is rough.", "The gap stays direct, so the least direct gap has nearly the same slope.", "The integral of the spin density's size, which is 0.62 μB per atom, changes by +0.01% when squeezed and by −0.02% when stretched, so d ln m/d ln V is −0.01.", "A slope of under 1 eV in the volume is within the method's error, so even its sign is unsure."]}, "run_times": {"this_property": ["r²SCAN+U relaxation in a fixed cell, 9 runs (16 atoms, 200 k-points, spin-polarised): from 21 s (2 steps) to 86 s (4 steps) on 16 vCPUs, summing to 6.3 min.", "r²SCAN+U single point with band energies, 3 runs (16 atoms, 200 k-points, bands at 78 k-points, spin-polarised): 18 to 38 s each on 16 vCPUs, summing to 75 s.", "Together these used 2.0 vCPU-hours."]}}